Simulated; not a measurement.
{"formula": "Ca3Ag11", "space_group": "Immm", "property": "electric field gradients and quadrupole couplings", "method": {"name": "r²SCAN", "program": "dft", "known_error": "In our tests on 74 crystals, 83 quadrupole couplings of various elements lay typically 10% from the measured ones, and within 25% four times in five, though small ones can be far off."}, "notes": ["The gradients are for atoms at rest. Vzz is the tensor's principal value of largest size. A coupling is the size of eQVzz/h, for the isotope's tabulated quadrupole moment Q (Stone, IAEA, INDC(NDS)-0833, 2021). A site's number counts its element's sites in the structure's order."], "caution": "Some of these results are doubtful; see the notes after them.", "values": {"sites": {"Ca1": {"Vzz_1e21_V_per_m2": 1.2, "asymmetry": 0.0, "Vzz_axis": "along a", "isotope": "43Ca", "quadrupole_coupling_size_MHz": 1.19, "highest_NQR_line_MHz": 0.254}, "Ca2": {"Vzz_1e21_V_per_m2": -0.33, "asymmetry": 0.76, "Vzz_axis": "along a", "isotope": "43Ca", "quadrupole_coupling_size_MHz": 0.321, "highest_NQR_line_MHz": 0.065}, "Ag1": {"Vzz_1e21_V_per_m2": -5.75, "asymmetry": 0.54}, "Ag2": {"Vzz_1e21_V_per_m2": -4.47, "asymmetry": 0.75}, "Ag3": {"Vzz_1e21_V_per_m2": 6.63, "asymmetry": 0.06}, "Ag4": {"Vzz_1e21_V_per_m2": -3.87, "asymmetry": 0.27}}}, "structure": {"cell": {"a": 4.614, "b": 9.81, "c": 13.199}, "sites": [["Ca", "2a", 0, 0, 0], ["Ca", "4i", 0, 0, 0.3022], ["Ag", "2d", 0.5, 0, 0.5], ["Ag", "4h", 0, 0.188, 0.5], ["Ag", "8l", 0, 0.2763, 0.1243], ["Ag", "8l", 0, 0.3611, 0.3282]], "relaxed_in": "r²SCAN", "starting_structure": "a calculated one from the Open Quantum Materials Database"}, "ground_state": {"method": "r²SCAN", "program": "dft", "energy_above_hull_meV_per_atom": 40, "magnetic_order": "none"}, "notes_on_the_results": {"notes": ["At Ca1, a coarser mesh of k-points changes the gradient by 5%.", "At Ca2, a coarser mesh of k-points changes the gradient by 11%.", "At Ag1, Ag2, Ag3 and Ag4, a coarser mesh of k-points may change the gradient by up to a quarter, or by 0.04 × 10²¹ V/m² where it is small."]}, "run_times": {"this_property": ["r²SCAN single point with electric field gradients, 2 runs (14 atoms): 17 s (288 k-points) and 19 s (675 k-points) on 16 vCPUs."]}}